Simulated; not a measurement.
{"formula": "GaSbS3", "space_group": "P2_1/c", "property": "electric field gradients and quadrupole couplings", "method": {"name": "r²SCAN+rVV10", "program": "dft", "known_error": "In our tests on 74 crystals, 83 quadrupole couplings of various elements lay typically 10% from the measured ones, and within 25% four times in five, though small ones can be far off."}, "notes": ["The gradients are for atoms at rest. Vzz is the tensor's principal value of largest size. A coupling is the size of eQVzz/h, for the isotope's tabulated quadrupole moment Q (Stone, IAEA, INDC(NDS)-0833, 2021). A site's number counts its element's sites in the structure's order.", "Spin–orbit coupling is left out, which can move the gradients at and beside Sb. In our tests it moved some heavy elements' by next to nothing, and Bi's in Bi₂Se₃ by over half.", "The remaining notes are on the crystal's structure and ground state.", "The gap in r²SCAN+rVV10 is typically 20 to 30% too narrow, by our tests."], "caution": "Some of these results are doubtful; see the notes after them.", "structure": {"cell": {"a": 8.547, "b": 6.133, "c": 10.462, "beta": 117.97}, "sites": [["Ga", "4e", 0.0899, 0.2412, 0.0622], ["Sb", "4e", 0.2882, 0.7271, 0.7732], ["S", "4e", 0.0252, 0.0754, 0.8446], ["S", "4e", 0.195, 0.5977, 0.0273], ["S", "4e", 0.367, 0.1452, 0.2378]], "relaxed_in": "r²SCAN+rVV10", "starting_structure": "a calculated one from the Alexandria database"}, "values": {"sites": {"Ga": {"Vzz_1e21_V_per_m2": -6.71, "asymmetry": 0.28, "isotope": "69Ga", "quadrupole_coupling_size_MHz": 27.7, "highest_NQR_line_MHz": 14.0}, "Sb": {"Vzz_1e21_V_per_m2": -24.5, "asymmetry": 0.47, "Vzz_axis": "at 44° to its shortest bond (to S)", "isotope": "121Sb", "quadrupole_coupling_size_MHz": 321, "highest_NQR_line_MHz": 92.7}, "S1": {"Vzz_1e21_V_per_m2": 7.26, "asymmetry": 0.81, "isotope": "33S", "quadrupole_coupling_size_MHz": 12.2, "highest_NQR_line_MHz": 6.73}, "S2": {"Vzz_1e21_V_per_m2": 6.46, "asymmetry": 0.83, "isotope": "33S", "quadrupole_coupling_size_MHz": 10.8, "highest_NQR_line_MHz": 6.01}, "S3": {"Vzz_1e21_V_per_m2": -12.1, "asymmetry": 0.9, "isotope": "33S", "quadrupole_coupling_size_MHz": 20.3, "highest_NQR_line_MHz": 11.5}}}, "ground_state": {"method": "r²SCAN+rVV10", "program": "dft", "energy_above_hull_meV_per_atom": 79, "magnetic_order": "none"}, "notes_on_the_results": {"notes": ["By Löwdin's projections, Sb's p orbital along the axis of Vzz holds 0.93 electrons, and the two across it 0.72 each on average. These counts move charge from anions to cations, so they compare only between sites with like neighbours, and to about 0.03 electron. In our tests such counts followed large changes of a gradient, but not always those of about 10%.", "Where the asymmetry is near 1, Vzz's sign and axis say little.", "The remaining notes are on the crystal's structure and ground state.", "Another structure of this formula, one built by analogy with a form of InSbS₃, in space group Pnma, lies 45 meV per atom below the crystal."]}, "run_times": {"this_property": ["r²SCAN+rVV10 single point with electric field gradients (20 atoms, 90 k-points): 15 s on 16 vCPUs (AMD EPYC).", "r²SCAN+rVV10 single point (20 atoms, 90 k-points): 27 s on 16 vCPUs (AMD EPYC).", "Together these used 11 vCPU-minutes."]}}